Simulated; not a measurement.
{"formula": "Ti2ReB2", "space_group": "P4/mbm", "property": "Seebeck coefficient against doping and temperature", "of": {"carriers": "electrons"}, "method": {"name": "Boltzmann equation at a constant relaxation time, on r²SCAN's bands with spin–orbit coupling", "program": "The DFT code and BoltzTraP2 26.3.1", "known_error": "In our tests on six undoped semimetals at 300 K, it had the wrong sign in four, and missed the measured coefficients by 9 to 177 μV/K. In later tests with the DFT code on ScAs and WSi₂, whose bands overlap by over 1 eV, it had the right signs, and missed their small coefficients by up to 7 μV/K. Our only test on a doped crystal whose bands overlap by over 0.1 eV in r²SCAN was Cu₃SbSe₄, which is really a semiconductor, and there it missed measured coefficients by up to 340 μV/K."}, "notes": ["Each mass is that of one parabolic band with as many electrons and the same conductivity or Seebeck coefficient. Those are of the electrons alone, and count the undoped crystal's own among them. The Seebeck mass is null where no such band was found.", "The values without an axis are for grains of all orientations side by side.", "While one sign of carrier conducts, the coefficient depends on how the relaxation time changes with energy, and not on its length. The second set of values has scattering in proportion to the density of states, which in doped crystals missed measurements by more, nearly always falling short, and sometimes had the wrong sign. Among undoped semimetals it had the measured sign in CoSi, NbP, NbAs, TaAs and ScAs, but on r²SCAN's bands not in Fe₂VAl.", "Doping only moves the Fermi level in the static crystal's bands, which is crude at 10²¹ per cm³. Phonon drag and polarons are left out, and whether the crystal can be so doped or so heated isn't calculated."], "caution": "Some of these results are doubtful; see the notes after them.", "values": {"net_doping_per_cm3": [1e+18, 1e+19, 1e+20, 1e+21], "seebeck_coefficient_microvolt_per_K": {"300 K": [3, 3, 2, 0], "600 K": [6, 6, 6, 3], "900 K": [11, 11, 10, 9]}, "seebeck_coefficient_with_scattering_by_density_of_states_microvolt_per_K": {"300 K": [4, 5, 5, 7], "600 K": [6, 6, 6, 12], "900 K": [8, 8, 9, 14]}, "seebeck_coefficient_by_axis_microvolt_per_K": {"a": {"300 K": [6, 6, 6, 2], "600 K": [11, 11, 11, 7], "900 K": [16, 16, 16, 14]}, "c": {"300 K": [0, 0, 0, -2], "600 K": [2, 2, 2, 0], "900 K": [7, 7, 7, 5]}}, "conductivity_over_relaxation_time_1e18_per_ohm_m_s": {"300 K": [290, 290, 290, 290], "600 K": [300, 300, 300, 300], "900 K": [310, 310, 310, 300]}, "conductivity_over_relaxation_time_by_axis_1e18_per_ohm_m_s": {"a": {"300 K": [180, 180, 180, 180], "600 K": [190, 190, 180, 180], "900 K": [190, 190, 190, 180]}, "c": {"300 K": [520, 520, 520, 530], "600 K": [530, 530, 530, 530], "900 K": [540, 540, 540, 540]}}, "undoped_seebeck_coefficient_microvolt_per_K": {"300 K": 3, "600 K": 6, "900 K": 11}, "undoped_seebeck_coefficient_with_scattering_by_density_of_states_microvolt_per_K": {"300 K": 4, "600 K": 6, "900 K": 8}, "undoped_seebeck_coefficient_by_axis_microvolt_per_K": {"a": {"300 K": 6, "600 K": 11, "900 K": 16}, "c": {"300 K": 0, "600 K": 2, "900 K": 7}}, "undoped_conductivity_over_relaxation_time_1e18_per_ohm_m_s": {"300 K": 290, "600 K": 300, "900 K": 310}, "undoped_conductivity_over_relaxation_time_by_axis_1e18_per_ohm_m_s": {"a": {"300 K": 180, "600 K": 190, "900 K": 190}, "c": {"300 K": 520, "600 K": 530, "900 K": 540}}, "undoped_carriers_of_each_sign_per_cm3": {"300 K": 8.1e+21, "600 K": 8.1e+21, "900 K": 8.1e+21}, "fermi_level_above_the_conduction_band_bottom_eV": {"300 K": [1.14, 1.14, 1.14, 1.19], "600 K": [1.14, 1.14, 1.14, 1.19], "900 K": [1.14, 1.14, 1.14, 1.19]}, "conductivity_mass_in_electron_masses": {"300 K": [1.3, 1.3, 1.4, 1.4], "600 K": [1.4, 1.4, 1.4, 1.4], "900 K": [1.4, 1.4, 1.4, 1.4]}, "seebeck_mass_in_electron_masses": {"300 K": [null, null, null, null], "600 K": [null, null, null, null], "900 K": [null, null, null, null]}, "doping_at_that_power_factor_per_cm3": {"300 K": 1e+21}, "seebeck_coefficient_at_that_power_factor_microvolt_per_K": {"300 K": 0}, "overlap_of_these_bands_eV": 1.91}, "structure": {"cell": {"a": 5.927, "c": 3.166}, "sites": [["Ti", "4g", 0.1804, 0.6804, 0], ["Re", "2b", 0, 0, 0.5], ["B", "4h", 0.3916, 0.8916, 0.5]], "relaxed_in": "r²SCAN", "starting_structure": "a measured one from the Crystallography Open Database"}, "ground_state": {"method": "r²SCAN", "program": "dft", "energy_above_hull_meV_per_atom": 0, "magnetic_order": "none"}, "notes_on_the_results": {"notes": ["The undoped crystal's own electrons and holes change the coefficient by 10 μV/K or more up to 10²¹ per cm³ at 300 K, up to 10²¹ at 600 K and up to 10²¹ at 900 K, and the second set's often at heavier doping and lower temperature too. Those values, of which some even have their sign reversed, hang on the overlap, and on giving electrons and holes the same relaxation time. r²SCAN can close a real gap. HSE06 gives these bands no gap.", "The bands have an overlap of 1.91 eV, against an overlap of 2.13 eV without spin–orbit coupling. A narrow gap or an overlap can change much with the method, and these results with it.", "Within 0.3 eV of their bottom, the conduction bands have minima at a point near k = (0.5, 0.5, 0.39) (2 valleys). Here k is in the reciprocal axes of the conventional cell. Valleys with a barrier of under 15 meV between them count as one.", "BoltzTraP2 interpolated the bands from 791 k-points that symmetry leaves distinct, and misses further points in and around the overlap by about 6 meV.", "If the real crystal has a gap, even HSE06 may leave it too narrow or closed, since the structure was relaxed without one, which can move the bonds that set it.", "The undoped values hang on the overlap, and the coefficient above all on the assumption that electrons and holes have the same relaxation time.", "The highest power factor is sought among the dopings of 10¹⁷ to 10²¹ per cm³ that give the coefficient the carriers' own sign, and leave the Fermi level within 0.5 eV of the overlap. At 300 K it is still rising at one of those limits. At 600 and 900 K there is no such doping. At 300 K its coefficient is under 100 μV/K in size, so the carriers' own conduction of heat would leave a poor thermoelectric."]}, "run_times": {"this_property": ["r²SCAN+SOC single point with band energies, 4 runs (10 atoms, 448 k-points): from 16 s (bands at 48 k-points) to 27 s (bands at 245 k-points) on 16 vCPUs (AMD EPYC), summing to 93 s.", "BoltzTraP2, band interpolation and Boltzmann transport (10 atoms, 16 bands, 791 irreducible k-points): 28 s on 4 vCPUs (Intel Xeon).", "BoltzTraP2, band interpolation and search for valleys (10 atoms, 16 bands, 791 irreducible k-points): 21 s on 4 vCPUs (Intel Xeon).", "Together these used 28 vCPU-minutes."]}}